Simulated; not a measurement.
{"formula": "AuSCl", "space_group": "P-1", "property": "electric field gradients and quadrupole couplings", "method": {"name": "r²SCAN+rVV10", "program": "dft", "known_error": "These runs use's own PAW data, which differ from the ground state's."}, "notes": ["The gradients are for atoms at rest. Vzz is the tensor's principal value of largest size. A coupling is the size of eQVzz/h, for the isotope's tabulated quadrupole moment Q (Stone, IAEA, INDC(NDS)-0833, 2021). A site's number counts its element's sites in the structure's order.", "Spin–orbit coupling is left out, which can move the gradients at and beside Au. In our tests it moved some heavy elements' by next to nothing, and Bi's in Bi₂Se₃ by over half."], "caution": "Some of these results are doubtful; see the notes after them.", "structure": {"cell": {"a": 5.425, "b": 5.715, "c": 5.234, "alpha": 116.7, "beta": 87.05, "gamma": 102.76}, "sites": [["Au", "1a", 0, 0, 0], ["Au", "1e", 0.5, 0.5, 0], ["S", "2i", 0.0953, 0.4717, 0.1507], ["Cl", "2i", 0.3043, 0.1141, 0.355]], "relaxed_in": "r²SCAN+rVV10", "starting_structure": "a calculated one from the Alexandria database"}, "values": {"sites": {"Au1": {"Vzz_1e21_V_per_m2": 10.4, "asymmetry": 0.31, "Vzz_axis": "at 88° to its shortest bond (to Cl)", "isotope": "197Au", "quadrupole_coupling_size_MHz": 137, "highest_NQR_line_MHz": 69.6}, "Au2": {"Vzz_1e21_V_per_m2": -49.4, "asymmetry": 0.15, "Vzz_axis": "towards a neighbouring S", "isotope": "197Au", "quadrupole_coupling_size_MHz": 653, "highest_NQR_line_MHz": 328}, "S": {"Vzz_1e21_V_per_m2": 17.8, "asymmetry": 0.82, "isotope": "33S", "quadrupole_coupling_size_MHz": 29.9, "highest_NQR_line_MHz": 16.6}, "Cl": {"Vzz_1e21_V_per_m2": 28.0, "asymmetry": 0.02, "isotope": "35Cl", "quadrupole_coupling_size_MHz": 55.4, "highest_NQR_line_MHz": 27.7}}}, "ground_state": {"method": "r²SCAN+rVV10", "program": "dft", "energy_above_hull_meV_per_atom": 16, "magnetic_order": "none"}, "notes_on_the_results": {"notes": ["By Löwdin's projections in the DFT code, Au1's d orbitals hold 9.34 electrons, and dxy + dx²−y² − (dxz + dyz)/2 − dz² is −0.50, with z along the axis of Vzz; Au2's d orbitals hold 9.65 electrons, and dxy + dx²−y² − (dxz + dyz)/2 − dz² is +0.26, with z along the axis of Vzz. These counts move charge from anions to cations, so they compare only between sites with like neighbours, and to about 0.03 electron. A positive imbalance makes Vzz more positive, but uneven p orbitals, which aren't counted, often outweigh it.", "The gradient at Au1 and Au2 is less sure than the known error says. Those of linear gold(I) were 11 to 38% too small, and those of square-planar gold(III) up to 1.9 mm/s off, most of all where the measured one is near zero.", "Where the asymmetry is near 1, Vzz's sign and axis say little.", "The remaining notes are on the crystal's structure and ground state.", "The crystal lies 16 meV per atom above another structure of this formula, one built by analogy with a form of AuOCl, in space group R-3.", "In r²SCAN+rVV10, a gap as narrow as this crystal's is often half the real one, or less."]}, "run_times": {"this_property": ["r²SCAN+rVV10 single point with electric field gradients (6 atoms, 315 k-points): 41 s on 4 vCPUs (Intel Xeon).", "r²SCAN+rVV10 single point (6 atoms, 315 k-points): 13 s on 16 vCPUs (Intel Xeon).", "Together these used 6.2 vCPU-minutes."]}}